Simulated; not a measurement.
{"formula": "LaGaO3", "space_group": "Pnma", "property": "how the gap and the moments change with volume and pressure", "method": {"name": "a calculation under pressure, starting from the crystal as relaxed in r²SCAN+D4", "program": "our DFT code", "run_in": "r²SCAN+D4", "as_run": ["Our DFT code calculated the response to pressure, in r²SCAN+D4."], "in_general": "The crystal is held at 2% less and more volume, or 1% if its gap is narrow, with its shape and atoms relaxed, in the ground state's own method and magnetic order. The gap is that method's own, and not a hybrid's. No slope counts where the two sides differ widely, as when another band edge or spin state takes over. Our DFT code or VASP gives each cell's forces, stress, moments and levels. Our DFT code relaxes the atoms, and our own scripts do so for VASP, whose stress they correct for its cutoff. They also choose the cells and take differences."}, "notes": ["Our DFT code calculated the response to pressure, in r²SCAN+D4.", "These calculations were built for searches that have targets. A number that is said to meet or count for no target, or not to be judged, is one that we don't rely on."], "caution": "Some of these results are doubtful; see the notes after them.", "structure": {"cell": {"a": 5.485, "b": 7.76, "c": 5.511}, "sites": [["La", "4c", 0.0196, 0.25, 0.4948], ["Ga", "4a", 0, 0, 0], ["O", "4c", -0.0082, 0.25, 0.9307], ["O", "8d", 0.2269, 0.5371, 0.7274]], "relaxed_in": "r²SCAN+D4", "starting_structure": "a measured one from the Crystallography Open Database"}, "values": {"gap's_slope_with_the_logarithm_of_the_volume_in_eV": null, "gap's_slope_with_pressure_in_meV_per_GPa": null, "least_direct_gap's_slope_with_the_logarithm_of_the_volume_in_eV": null, "growth_of_the_moments_for_1%_more_volume_in_%": null, "bulk_modulus_under_hydrostatic_pressure_in_GPa": 182}, "notes_on_the_results": {"notes": ["Under pressure: with 2% less and more volume (steps of 0.02 in ln V), and the shape and atoms relaxed, the pressure changes by +3.81 and −3.48 GPa, which is a bulk modulus of 182 GPa. Each 1% of volume changes a by 0.39%, b by 0.38% and c by 0.23%.", "The r²SCAN+D4 gap changes by +139 meV when squeezed and by −202 meV when stretched. Those make no single slope. The squeezed side alone gives a dE/d ln V of −6.94 eV and the stretched side −10.10, and neither counts for a target.", "The least direct gap changes by +115 meV when squeezed and by −181 meV when stretched. Those make no single slope. The squeezed side alone gives a dE/d ln V of −5.73 eV and the stretched side −9.05, and neither counts for a target."]}, "run_times": {"this_calculation": ["Our DFT code, r²SCAN+D4 relaxation in a fixed cell, 6 runs (20 atoms, 180 k-points): from 11 s (1 step) to 53 s (5 steps) on 16 vCPUs, summing to 3.0 min.", "Our DFT code, r²SCAN+D4 single point with band energies (20 atoms, 36 k-points, bands at 55 k-points): 8 s on 16 vCPUs (AMD EPYC).", "Our DFT code, r²SCAN+D4 single point with band energies, 2 runs (20 atoms, 36 k-points, bands at 41 k-points): 20 s each on 4 vCPUs (AMD EPYC).", "Together these used 53 vCPU-minutes."]}}